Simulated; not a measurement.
{"formula": "CaMgRh2Ge2", "space_group": "P4mm", "property": "Bader charges", "method": {"name": "r²SCAN, with Bader's analysis of the density", "program": "our DFT code", "known_error": "In our tests on over 100 crystals, our DFT code's and VASP's mean charges of an element differed by 0.01 e in the median, and by about 0.3 e at most, in perchlorates, where our DFT code's match a calculation with all the electrons."}, "notes": ["Sites are numbered by element in the order of the structure's list, and are given only where an element's atoms differ by 0.05 e or more.", "A Bader charge is not an oxidation state: in a salt it's usually smaller, and in an alloy it also counts how the atoms share the space.", "Our own script averages the atoms' charges, and gives any maximum of the density on a bond between two like atoms of a non-metal or metalloid to those atoms.", "Electrons between the atoms, as in an electride, count as an atom's unless the density has a maximum there."], "values": {"mean_charges_e": {"Ca": 1.36, "Mg": 1.51, "Rh": -0.78, "Ge": -0.65}, "charges_of_unlike_sites_e": {"Ge1": -0.71, "Ge2": -0.59}, "mean_basin_volumes_Å3": {"Ca": 14.1, "Mg": 8.1, "Rh": 19.2, "Ge": 26.1}}, "structure": {"cell": {"a": 4.096, "c": 6.724}, "sites": [["Ca", "1a", 0, 0, 0], ["Mg", "1b", 0.5, 0.5, 0.3557], ["Rh", "2c", 0.5, 0, 0.6535], ["Ge", "1a", 0, 0, 0.4419], ["Ge", "1b", 0.5, 0.5, 0.8627]], "relaxed_in": "r²SCAN", "starting_structure": "a calculated one from the Open Quantum Materials Database"}, "ground_state": {"method": "r²SCAN", "program": "our DFT code", "energy_above_hull_meV_per_atom": 71, "magnetic_order": "none"}, "run_times": {"this_property": ["Our DFT code, r²SCAN single point with Bader charges (6 atoms, 720 k-points): 33 s on 4 vCPUs (Intel Xeon)."]}}